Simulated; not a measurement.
{"series": "The ions of MoCl₂₋ₙ(NH2)ₙ, in the gas", "what_changes": "the number of Cl ligands that NH2 replaces, n", "about": "These values are gathered from the members' own records, and the series may have further members that aren't given here. A pair of members is compared in the methods that have both. The methods disagree on it if two put it in opposite orders, each by more than any stated margin, and it's otherwise too close to tell if one is within that margin. Signs are counted likewise. A percentage is null where the mean size is within the margin. Agreement between methods doesn't show that they're right.", "quantities": [{"quantity": "the vertical ionisation energy, in eV", "methods_and_checks": ["Single points in PySCF, in a triple-zeta basis with diffuse functions (quadruple zeta for CCSD(T)), on ωB97X-D3(BJ) structures, with a shared spin–orbit shift and, unless the value is vertical, zero-point energy. A member may never have been made. The check that follows covers only the members that are marked as within it. On 24 measured vertical ionisation energies of transition metals' compounds (d⁰ and d¹⁰ halides and oxides, metallocenes and two carbonyls), ωB97M-V is off by a mean of 0.22 eV (2.3%), which passes the limit of 5% that was set beforehand, as do its trends."], "members": [{"member": "MoCl2", "ωB97M-V": 8.88, "PBE0-D3(BJ)": 8.83, "r²SCAN-D4": 8.67, "B2GP-PLYP-D3(BJ)": 8.73, "CCSD(T)": 8.78}, {"member": "MoCl(NH2)", "ωB97M-V": 8.02, "PBE0-D3(BJ)": 8.07, "r²SCAN-D4": 8.12, "B2GP-PLYP-D3(BJ)": 8.08, "CCSD(T)": 8.13}, {"member": "Mo(NH2)2", "ωB97M-V": 7.19, "PBE0-D3(BJ)": 7.22, "r²SCAN-D4": 7.23, "B2GP-PLYP-D3(BJ)": 7.21, "CCSD(T)": 7.27}], "agreement": {"margin": 0.05, "all methods": {"on_each_member's_sign": {"agree": 3, "disagree": 0}, "on_each_pair's_order": {"agree": 3, "disagree": 0}}, "PBE0-D3(BJ) against ωB97M-V": {"on_each_member's_sign": {"agree": 3, "disagree": 0}, "on_each_pair's_order": {"agree": 3, "disagree": 0}, "mean_difference": 0.01, "mean_absolute_difference_as_percent_of_the_mean_size": 0.5, "mean_absolute_difference_in_changes_between_members_as_percent_of_their_mean_size": 5.9}, "r²SCAN-D4 against ωB97M-V": {"on_each_member's_sign": {"agree": 3, "disagree": 0}, "on_each_pair's_order": {"agree": 3, "disagree": 0}, "mean_difference": -0.0233, "mean_absolute_difference_as_percent_of_the_mean_size": 1.5, "mean_absolute_difference_in_changes_between_members_as_percent_of_their_mean_size": 18.3}, "B2GP-PLYP-D3(BJ) against ωB97M-V": {"on_each_member's_sign": {"agree": 3, "disagree": 0}, "on_each_pair's_order": {"agree": 3, "disagree": 0}, "mean_difference": -0.0233, "mean_absolute_difference_as_percent_of_the_mean_size": 1.0, "mean_absolute_difference_in_changes_between_members_as_percent_of_their_mean_size": 12.4}, "CCSD(T) against ωB97M-V": {"on_each_member's_sign": {"agree": 3, "disagree": 0}, "on_each_pair's_order": {"agree": 3, "disagree": 0}, "mean_difference": 0.03, "mean_absolute_difference_as_percent_of_the_mean_size": 1.2, "mean_absolute_difference_in_changes_between_members_as_percent_of_their_mean_size": 12.4}}}, {"quantity": "the adiabatic ionisation energy, in eV", "methods_and_checks": ["Single points in PySCF, in a triple-zeta basis with diffuse functions (quadruple zeta for CCSD(T)), on ωB97X-D3(BJ) structures, with a shared spin–orbit shift and, unless the value is vertical, zero-point energy. A member may never have been made. Each ion has the lowest form that any start reached. Other isomers weren't searched for, and may lie lower. The check that follows covers only the members that are marked as within it. On 23 measured adiabatic ionisation energies of transition metals' compounds (small oxides, carbonyls, Cp compounds and three monofluorides), ωB97M-V is off by a mean of 0.22 eV (2.9%), which passes the limit of 5% that was set beforehand, as do its trends."], "members": [{"member": "MoCl2", "ωB97M-V": 8.69, "PBE0-D3(BJ)": 8.64, "r²SCAN-D4": 8.52, "B2GP-PLYP-D3(BJ)": 8.56, "CCSD(T)": 8.62}, {"member": "MoCl(NH2)", "ωB97M-V": 7.67, "PBE0-D3(BJ)": 7.66, "r²SCAN-D4": 7.59, "B2GP-PLYP-D3(BJ)": 7.64, "CCSD(T)": 7.7}, {"member": "Mo(NH2)2", "ωB97M-V": 6.84, "PBE0-D3(BJ)": 6.82, "r²SCAN-D4": 6.78, "B2GP-PLYP-D3(BJ)": 6.8, "CCSD(T)": 6.9}], "agreement": {"margin": 0.05, "all methods": {"on_each_member's_sign": {"agree": 3, "disagree": 0}, "on_each_pair's_order": {"agree": 3, "disagree": 0}}, "PBE0-D3(BJ) against ωB97M-V": {"on_each_member's_sign": {"agree": 3, "disagree": 0}, "on_each_pair's_order": {"agree": 3, "disagree": 0}, "mean_difference": -0.0267, "mean_absolute_difference_as_percent_of_the_mean_size": 0.3, "mean_absolute_difference_in_changes_between_members_as_percent_of_their_mean_size": 2.2}, "r²SCAN-D4 against ωB97M-V": {"on_each_member's_sign": {"agree": 3, "disagree": 0}, "on_each_pair's_order": {"agree": 3, "disagree": 0}, "mean_difference": -0.103, "mean_absolute_difference_as_percent_of_the_mean_size": 1.3, "mean_absolute_difference_in_changes_between_members_as_percent_of_their_mean_size": 5.9}, "B2GP-PLYP-D3(BJ) against ωB97M-V": {"on_each_member's_sign": {"agree": 3, "disagree": 0}, "on_each_pair's_order": {"agree": 3, "disagree": 0}, "mean_difference": -0.0667, "mean_absolute_difference_as_percent_of_the_mean_size": 0.9, "mean_absolute_difference_in_changes_between_members_as_percent_of_their_mean_size": 5.4}, "CCSD(T) against ωB97M-V": {"on_each_member's_sign": {"agree": 3, "disagree": 0}, "on_each_pair's_order": {"agree": 3, "disagree": 0}, "mean_difference": 0.00667, "mean_absolute_difference_as_percent_of_the_mean_size": 0.7, "mean_absolute_difference_in_changes_between_members_as_percent_of_their_mean_size": 7.0}}}, {"quantity": "the adiabatic electron affinity, in eV", "methods_and_checks": ["Single points in PySCF, in a triple-zeta basis with diffuse functions (quadruple zeta for CCSD(T)), on ωB97X-D3(BJ) structures, with a shared spin–orbit shift and, unless the value is vertical, zero-point energy. A member may never have been made. Each ion has the lowest form that any start reached. Other isomers weren't searched for, and may lie lower. The check that follows covers only the members that are marked as within it. On 36 measured adiabatic electron affinities of transition metals' compounds (mostly oxides and carbonyls, with only two halides), ωB97M-V is off by a mean of 0.20 eV (9.8%), which passes the limit of 12% that was set beforehand, as do its trends."], "members": [{"member": "MoCl2", "ωB97M-V": 2.35, "PBE0-D3(BJ)": 2.38, "r²SCAN-D4": 2.34, "B2GP-PLYP-D3(BJ)": 2.36, "CCSD(T)": 2.45}, {"member": "MoCl(NH2)", "note": "The quartet of MoCl(NH2)⁻ lies too close to its sextet to be sure of its spin.", "ωB97M-V": 1.13, "PBE0-D3(BJ)": 1.14, "r²SCAN-D4": 1.1, "B2GP-PLYP-D3(BJ)": 1.12, "CCSD(T)": 1.2}, {"member": "Mo(NH2)2", "note": "In the reference determinant of B2GP-PLYP-D3(BJ), Mo(NH2)2⁻ is a mixture of spins (⟨S²⟩ is 4.19, against 3.75 for a pure quartet), which makes B2GP-PLYP-D3(BJ) less sure.", "ωB97M-V": 0.54, "PBE0-D3(BJ)": 0.3, "r²SCAN-D4": 0.26, "B2GP-PLYP-D3(BJ)": 0.42, "CCSD(T)": 0.58}], "agreement": {"margin": 0.05, "all methods": {"on_each_member's_sign": {"agree": 3, "disagree": 0}, "on_each_pair's_order": {"agree": 3, "disagree": 0}}, "PBE0-D3(BJ) against ωB97M-V": {"on_each_member's_sign": {"agree": 3, "disagree": 0}, "on_each_pair's_order": {"agree": 3, "disagree": 0}, "mean_difference": -0.0667, "mean_absolute_difference_as_percent_of_the_mean_size": 7.0, "mean_absolute_difference_in_changes_between_members_as_percent_of_their_mean_size": 14.9}, "r²SCAN-D4 against ωB97M-V": {"on_each_member's_sign": {"agree": 3, "disagree": 0}, "on_each_pair's_order": {"agree": 3, "disagree": 0}, "mean_difference": -0.107, "mean_absolute_difference_as_percent_of_the_mean_size": 8.0, "mean_absolute_difference_in_changes_between_members_as_percent_of_their_mean_size": 14.9}, "B2GP-PLYP-D3(BJ) against ωB97M-V": {"on_each_member's_sign": {"agree": 3, "disagree": 0}, "on_each_pair's_order": {"agree": 3, "disagree": 0}, "mean_difference": -0.04, "mean_absolute_difference_as_percent_of_the_mean_size": 3.5, "mean_absolute_difference_in_changes_between_members_as_percent_of_their_mean_size": 7.2}, "CCSD(T) against ωB97M-V": {"on_each_member's_sign": {"agree": 3, "disagree": 0}, "on_each_pair's_order": {"agree": 3, "disagree": 0}, "mean_difference": 0.07, "mean_absolute_difference_as_percent_of_the_mean_size": 5.2, "mean_absolute_difference_in_changes_between_members_as_percent_of_their_mean_size": 3.3}}}, {"quantity": "the peak of the total cross section for ionisation by electrons, in Å²", "methods_and_checks": ["The binary-encounter-Bethe (BEB) model, on PySCF's Hartree–Fock orbitals with its threshold moved to DFT's ionisation energy, or on G₀W₀'s levels from ωB97X-D3(BJ). Both have core potentials beyond Ne. On 1 measured peak cross section of a transition metal's compound, BEB on Hartree–Fock's levels is off by 0.30 Å² (2.0%), but that is too few to judge."], "members": [{"member": "MoCl2", "BEB on Hartree–Fock's levels": 11.1, "BEB on G₀W₀'s levels": 12.7}, {"member": "MoCl(NH2)", "BEB on Hartree–Fock's levels": 10.9, "BEB on G₀W₀'s levels": 12.7}, {"member": "Mo(NH2)2", "BEB on Hartree–Fock's levels": 10.7, "BEB on G₀W₀'s levels": 12.7}], "agreement": {"BEB on G₀W₀'s levels against BEB on Hartree–Fock's levels": {"on_each_member's_sign": {"agree": 3, "disagree": 0}, "on_each_pair's_order": {"agree": 0, "disagree": 0, "too_close_to_tell": 3}, "mean_difference": 1.8, "mean_absolute_difference_as_percent_of_the_mean_size": 16.5, "mean_absolute_difference_in_changes_between_members_as_percent_of_their_mean_size": 100.0}}}, {"quantity": "the mean static electronic polarisability, in Å³", "methods_and_checks": ["ωB97M-V without its VV10 term, in PySCF, with all electrons in x2c-TZVPPall and diffuse functions. The polarisability is the electronic part alone, from the dipole in small static fields. The check that follows covers only the members that are marked as within it. On 16 measured polarisabilities (of hydrides, halides, three metallocenes and OsO4), ωB97M-V is off by a mean of 0.31 Å³ (3.6%), which passes the limit of 6% that was set beforehand, as do its trends."], "members": [{"member": "MoCl2", "ωB97M-V": 10.7}, {"member": "MoCl(NH2)", "ωB97M-V": 10.7}, {"member": "Mo(NH2)2", "ωB97M-V": 10.8}]}]}